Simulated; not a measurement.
{"formula": "NiCoAsO6", "space_group": "P-31c", "property": "surface energy and work function", "of": {"face": "(1 0 -1 0)", "termination": "CoO2 (out of CoAsO4), with AsO2 (out of CoAsO4) at 1.27 Å and Ni2O4 at 2.70 Å beneath it as cut"}, "method": {"name": "r²SCAN on a slab", "program": "dft", "known_error": "In our r²SCAN tests on four faces of Fe and Ni, work functions were 0.25 to 1.0 eV too low, and Fe's mean surface energy matched measurement; other magnets' are untested."}, "notes": ["The slab was started in the crystal's magnetic order, and no other was tried at the face.", "The surface stress is rough: in our test on one face of a metal, it went from 0.8 to 1.9 N/m with the mesh and the thickness.", "The moments are sizes, for each element's outermost atoms, however deep those lie. Each is within a sphere whose radius is about 0.4 of its atom's shortest bond, so a change in that bond at the face changes the value by that alone.", "The cut isn't flat, but goes round some atoms.", "The cut breaks 9.9 Co–O (1.84 Å) and 9.9 Ni–O (2.02 Å) bonds per nm², for the two new faces together.", "In r²SCAN+U (U = 2.4 eV on Ni and 2.3 eV on Co) the crystal is a metal. Here it's relaxed and cut without the U, which our slabs keep only for closed shells, or for magnets with a clear gap. The slab's d or f electrons may still have settled in other orbitals than the crystal's, which isn't checked directly.", "The slab's atoms weren't shaken in DFT, so any distortion that orders the orbitals at the face may have been missed. In our tests with a U on six faces whose ions have a choice of orbitals, shaking lowered two surface energies, by 12 and 23%.", "The slab is bare and stoichiometric. A learned potential (PET-OMat) chose its cut and starting positions, from which r²SCAN relaxed it. A reconstruction may have been missed, and no other thickness was tried.", "The remaining notes are on the crystal's structure and ground state.", "Without a U, r²SCAN can turn an insulating oxide or halide with moments into a metal.", "r²SCAN can give a metal moments that are too large, or that the real one lacks, and can choose the wrong order."], "caution": "The crystal's structure or ground state is in some doubt; see the notes after the results.", "values": {"surface_energy_J_per_m2": 1.46, "work_function_eV": 6.47, "tensile_surface_stress_averaged_over_directions_N_per_m": 0.0, "outer_atoms_move_out_from_slab_middle_A": {"O": -0.04, "Co": -0.23}, "moment_within_spheres_of_topmost_atoms_μB": {"Co": 1.96, "Ni": 1.72}, "their_moment_within_spheres_in_the_crystal_μB": {"Co": 0.76, "Ni": 1.79}}, "structure": {"cell": {"a": 4.768, "c": 8.459}, "sites": [["Ni", "2b", 0, 0, 0], ["Co", "2c", "1/3", "2/3", 0.25], ["As", "2d", "2/3", "1/3", 0.25], ["O", "12i", 0.0031, 0.3538, 0.6333]], "relaxed_in": "r²SCAN", "starting_structure": "a calculated one from the Alexandria database", "slab": {"atoms": 54, "thickness_A": 12.4, "surface_cell": {"a": 4.77, "b": 8.46, "gamma": 90.0}}}, "ground_state": {"method": "r²SCAN", "program": "dft", "energy_above_hull_meV_per_atom": 60, "magnetic_order": "ferromagnetic"}, "notes_on_the_results": {"notes": ["Another cut of this face gives 1.2 J/m².", "The remaining notes are on the crystal's structure and ground state.", "The Ni and Co ions lie on a symmetry axis and, by a rough count from the net moment, may have their d level partly filled. Uniform strains that split it led to no clearly lower state, but no run started from a Jahn–Teller distortion that alternates from ion to ion. So r²SCAN could have missed a gap that needs such a distortion, or an order of the orbitals or charges."]}, "run_times": {"this_property": ["The learned potential PET-OMat, first guess at the structure, which DFT may not use (18 atoms): 10 s on 4 vCPUs (AMD EPYC).", "The learned potential PET-OMat, screening and relaxations of candidate slabs, 4 runs: from 49 s (at most 96 atoms, 1 face) to 6.6 min (at most 96 atoms, 10 faces) on 16 vCPUs (AMD EPYC), summing to 12 min.", "r²SCAN relaxation in a fixed cell, 5 runs (spin-polarised, cell with vacuum): from 99 s (36 atoms, 64 k-points, 5 steps) to 11 min (90 atoms, 20 k-points, 8 steps) on 16 vCPUs, summing to 22 min.", "r²SCAN single point, 9 runs (spin-polarised): from 38 s (18 atoms, 1,152 k-points) to 9.0 min (72 atoms, 84 k-points, cell with vacuum) on 16 vCPUs (Intel Xeon), summing to 37 min.", "Together these used 19 vCPU-hours.", "These runs were for 5 cuts of its faces together."]}}